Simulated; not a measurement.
{"step": "IrCl* → Ir* + Cl*", "covered_by": "Al(CH3)*, 7 in the cell, or 6.8 a nm²", "face": "IrAl(110)", "about": "Part of a network of reactions for the thermal atomic layer deposition of IrAl on itself. The slab was cut from the crystal at rev-vdW-DF2's lattice (a = 3.006 Å), and is 6.5 Å thick, with its lowest 50% of atoms held and Al and Ir outermost. In rev-vdW-DF2 it had the lowest surface energy, by only 1 to 3%, of 8 endings of 5 low-index faces that aren't polar, each in its smallest cell, at chemical potentials midway between those of the film's equilibria with its two neighbouring solids. In rev-vdW-DF2's tests of this slab with Cl, CO and an adatom, a finer k-mesh than the energies' moved an energy of adsorption by up to 0.04 eV (2.2%), a wider cell (where the site was the same) by 0.02 eV (1.0%), and more held layers by 0.08 eV (4.1%), where the percentages are of those energies' mean size.", "method": "Plane-wave PAW DFT in our DFT code. rev-vdW-DF2 made the structures and vibrations, from starts that learned potentials proposed, and r²SCAN+rVV10, optB88-vdW and RPBE are single points on those structures. optB88-vdW is close kin to rev-vdW-DF2, so their agreement shows little. RPBE has no dispersion, so it binds large fragments too weakly, to the slab and to each other. A star marks what is adsorbed. Energies are electronic, with no zero-point energy unless they say so. PET-MAD ran with D3 dispersion. The slab is Al32Ir32, with its lowest 32 atoms held, in a cell of 1.02 nm² by 25 Å, with a dipole correction. Its k-mesh is 2×2 shifted for structures and 3×3 for energies, which are extrapolated from a Gaussian smearing of 0.2 eV. Each energy had a search for lower electronic states. rev-vdW-DF2's also tested for a magnet, and the other methods have spin only where it found one. In a bond or a structure the slab's atoms are marked (s) and the layer's (l), and z is from the slab's highest atom under the layer alone. Atoms count as bonded within 1.22 times the sum of their covalent radii plus 0.1 Å, and hollows of different stacking aren't told apart. Wavenumbers are with the slab held still, so by the reduced mass the stretch of a bond to one of its atoms is too low, by up to about half where that atom is much the lighter. The layer is held still too, so the stretch of a heavy atom's bond to one of its light atoms can be several times too low. The layer's copies are spectators, and whatever the equation names is added to them. Every structure has that same count, which stay whole on the slab but are arranged anew, and its energy is taken against the layer alone, as its own search arranged it, which needn't be the lowest way. What is added can squeeze the spectators into the rest of a small cell, which can cost more than on a wide face at this coverage. Only a metal atom that is added, bare or in a complex, may bond to spectators, and not if one of its ligands is their like. Any other bond to one counts as another species, and so as another step. Whether such a layer would form, or last at a process's temperature, isn't tested here. Each reactant and product is at its lowest found, in a cell of its own with the whole layer.", "the_layer_alone_in_rev-vdW-DF2": {"copies_by_their_bonds": {"Al to 2 Al and 2 Ir": 7}, "contacts_of_bonding_length_between_copies": {"Al–Al": 4}}, "search": "The learned potential PET-MAD began 36 scans and 80 guesses with the bonds half made, tried tops in 64 further arrangements of the spectators, and refined the lowest. DFT tried 2 of its lowest paths, and a lower one may exist. Moves between sites, of the spectators too, are taken to be faster than the step.", "known_errors": ["Against 15 barriers of small molecules on Ru, Rh, Ir and NiAl, derived from measurements (three are those of functionals that match molecular beams, one of them RPBE), the mean absolute error was 0.41 eV (46% of the mean size) in rev-vdW-DF2, 0.50 (55%) in r²SCAN+rVV10, 0.35 (39%) in optB88-vdW and 0.16 (18%) in RPBE. On average rev-vdW-DF2 put the 7 from the gas 0.56 eV (77%) too low, the 5 splittings on the surface 0.29 eV (31%) too low and the 3 recombinations 0.28 eV (22%) too high. In rev-vdW-DF2, 29 differences between them of over 0.2 eV (0.87 on average) were 58% off, and 86% had the right sign. So rev-vdW-DF2 missed our pass mark (0.2 eV and 25%, with differences under 50% off and 85% right in sign). RPBE met it. Trends between faces are barely tested. No measured case had a halogen, a precursor or a large ligand, or was on Mo or a silicide.", "In all 26 whole reactions that were checked against tabulated enthalpies (of metal halides, carbonyls and RuO₄), all four methods put the way from the gaseous precursor to the film too far uphill, by a mean 1.6 to 1.9 eV a molecule (47% to 57% of the mean size). Their spread doesn't show this error, and how it's shared among the steps is unknown.", "That check is of clean faces. Among spectators only two values were checked, water's binding among O on Ru and CO's barrier to burning among O on Rh (with 0.44 of a layer, against the measured 0.5), and the mean absolute error was 0.18 eV (20% of the mean size) in rev-vdW-DF2, 0.33 (37%) in r²SCAN+rVV10, 0.18 (21%) in optB88-vdW and 0.27 (30%) in RPBE. These are too few for a pass.", "A lower arrangement may exist. A fragment that is no step's reactant has seldom had such a start.", "Of 161 random states and tops on covered faces, a search twice as long from another seed found one lower by over 0.1 eV for 29 (18%), by 1.12 eV at most, and only a higher one for 25. It found one for 1 of the 2 that had none.", "In 14 random cases with no spin in the narrower cells, VASP's r²SCAN+rVV10 gave the saddles' heights over their two ends within 0.008 eV of this program's on average (1.0% of their mean size), and 0.04 eV at worst."], "outcome": "On the lowest proposed path DFT couldn't converge this step's saddle, so the barrier is only an estimate, which may be too high or too low. The top is no stationary point: DFT relaxed it with its reacting coordinates held where PET-MAD's path was highest, and with springs on any other bond within the adsorbate that was about to part. Its distances from the slab were held too, as a first relaxation slid away from that point or was otherwise unsound. ", "top_above_the_reactants_eV": {"clean": {"rev-vdW-DF2": 0.64, "r²SCAN+rVV10": 0.66, "optB88-vdW": 0.64, "RPBE": 0.83}}, "top_above_the_products_eV": {"clean": {"rev-vdW-DF2": 0.09, "r²SCAN+rVV10": 0.06, "optB88-vdW": 0.1, "RPBE": 0.08}}, "reaction_energy_eV": {"covered": {"rev-vdW-DF2": 1.8, "r²SCAN+rVV10": 2.02, "optB88-vdW": 1.81, "RPBE": 1.99, "range": "0.22 eV, 12% of their mean size (0.22 eV without RPBE)", "signs": "agree"}, "clean": {"rev-vdW-DF2": 0.55, "r²SCAN+rVV10": 0.6, "optB88-vdW": 0.54, "RPBE": 0.74}}, "in_rev-vdW-DF2": {"apart": {"IrCl*": "Ir to 2 Al and 2 Ir; Ir to a spectator's Al (×4)", "Ir*": "Ir to 2 Al and 2 Ir; Ir to a spectator's Al (×4)", "Cl*": "Cl to 1 Al and 1 Ir"}, "at_the_top": {"bonds_to_the_slab_Å": {"Ir1–Al(s)": [2.39, 2.42], "Ir1–Ir(s)": [2.83, 2.87]}, "bader_charge_e": -3.3, "bader_charges_e": {"Ir1": -2.68, "Cl2": -0.62}, "work_function_eV": {"the_layer_alone": 3.71, "with_it": 5.98}, "wavenumbers_cm-1": "63i 80 93 135 141 149", "to_the_nearest_spectators_Å": ["Ir1–Al(l) 2.53", "Ir1–Al(l) 2.55", "Ir1–Al(l) 2.56", "Ir1–Al(l) 2.57", "Cl2–H(l) 2.41"]}}, "notes": ["Where a top lies below the reactants or the products, the barrier is only the rise to the higher of those."], "doubts": ["Some of these results are doubtful; see the notes after them."], "notes_on_the_results": {"doubts": ["In rev-vdW-DF2 2 of 6 starts of Cl* didn't stay as they were. The lowest of those bonded to a spectator, or changed or pushed off one, 2.41 eV below the given state, which may be short-lived."]}, "run_times": ["a search for a fragment's layers with the learned potential PET-MAD (124 atoms): 3,212 s on 16 vCPUs (AMD EPYC).", "anneals by molecular dynamics, and relaxations with a learned potential, and not DFT (99 atoms): 97 s on one shared H100.", "relaxations with a learned potential, and not DFT (99 atoms): 1 s on one shared H100.", "rev-vdW-DF2 relaxation of a slab in our DFT code, 5 runs (99 atoms): 75 to 168 s each on 16 vCPUs (AMD EPYC).", "rev-vdW-DF2 single point on a slab in our DFT code, with a search for lower electronic states, 3 runs (99 to 101 atoms): 41 to 271 s each on 16 vCPUs (AMD EPYC).", "a search for a fragment's poses with the learned potential PET-MAD (66 atoms): 179 s on 16 vCPUs (Intel Xeon).", "a search for a step's saddles with the learned potential PET-MAD, 2 runs (66 to 101 atoms): 608 to 2,002 s each on 16 vCPUs (AMD EPYC).", "a search for a fragment's poses among spectators with the learned potential PET-MAD (101 atoms): 471 s on 16 vCPUs (AMD EPYC).", "rev-vdW-DF2 search for a saddle and its ends in our DFT code, with the learned potential PET-MAD choosing the steps (101 atoms): 1,156 s on 16 vCPUs (Intel Xeon).", "r²SCAN+rVV10 single point on a slab in our DFT code, with a search for lower electronic states, 2 runs (99 to 101 atoms): 103 to 173 s each on 16 vCPUs (AMD EPYC).", "optB88-vdW single point on a slab in our DFT code, with a search for lower electronic states, 2 runs (99 to 101 atoms): 40 to 54 s each on 16 vCPUs (AMD EPYC).", "RPBE single point on a slab in our DFT code, with a search for lower electronic states, 2 runs (99 to 101 atoms): 41 to 46 s each on 16 vCPUs (AMD EPYC, Intel Xeon).", "rev-vdW-DF2 relaxation of a held top in our DFT code, with the learned potential PET-MAD choosing the steps (101 atoms): 117 s on 16 vCPUs (Intel Xeon).", "rev-vdW-DF2 force constants of an adsorbate by finite differences in our DFT code (101 atoms): 124 s on 16 vCPUs (AMD EPYC)."]}